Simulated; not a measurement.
{"formula": "Rb3LaCl6", "space_group": "R-3", "property": "spin–orbit splittings at the band edges", "method": {"name": "r²SCAN with spin–orbit coupling", "program": "dft", "known_error": "In our tests on 11 semiconductors with no atom heavier than tellurium, r²SCAN's split-off energies were typically 5% under the measured ones (in Carrier and Wei, arXiv:cond-mat/0403409), while its gaps are usually too narrow, and its spin splittings have had only one test against measurement (Sakano et al., arXiv:1205.3005)."}, "notes": ["The bands, and so the gap, were made self-consistent with spin–orbit coupling, with no atom moved.", "The crystal has an inversion, which with time reversal keeps every level twofold, so no band's spins are split.", "Coordinates of k are in the reciprocal axes of the conventional cell.", "The remaining notes are on the crystal's structure and ground state.", "The gap of a halide in r²SCAN+rVV10 is typically 25 to 35% too narrow, by our tests."], "caution": "The crystal's structure or ground state is in some doubt; see the notes after the results.", "structure": {"cell": {"a": 8.196, "c": 19}, "sites": [["Rb", "3a", 0, 0, 0], ["Rb", "6c", 0, 0, 0.2746], ["La", "3b", 0, 0, 0.5], ["Cl", "18f", 0.0362, 0.2896, 0.587]], "relaxed_in": "r²SCAN+rVV10", "starting_structure": "a calculated one from the Open Quantum Materials Database"}, "values": {"r²SCAN_gap_without_the_coupling_eV": 5.48, "r²SCAN_gap_with_the_coupling_eV": 5.4, "valence_top_at": "zone-boundary point k = (0.5, 0, 0.5)", "conduction_bottom_at": "zone-boundary point k = (0.5, 0, 0.5)", "valence_spin_splitting_meV": 0, "valence_spin_splitting_coefficient_α_eV_Å": 0, "conduction_spin_splitting_meV": 0, "conduction_spin_splitting_coefficient_α_eV_Å": 0}, "ground_state": {"method": "r²SCAN+rVV10", "program": "dft", "energy_above_hull_meV_per_atom": 68, "magnetic_order": "none"}, "notes_on_the_results": {"notes": ["Without the coupling, neither edge is a threefold level that lies clear of the other bands, so no split-off energy is given.", "The remaining notes are on the crystal's structure and ground state.", "Another structure of this formula, one built by analogy with a form of Rb₃SmCl₆, in space group C2/c, lies 33 meV per atom below the crystal."]}, "run_times": {"this_property": ["r²SCAN single point, 2 runs (10 atoms): 4 s (3×3×3 k-mesh) and 13 s (5×5×5 k-mesh) on 4 vCPUs (Intel Xeon).", "r²SCAN single point with band energies, 2 runs (10 atoms, 3×3×3 k-mesh): 23 s (bands at 24 k-points) and 29 s (bands at 47 k-points) on 4 vCPUs (Intel Xeon).", "r²SCAN+SOC single point with band energies (10 atoms, 3×3×3 k-mesh, with a search for the band edges over many further k-points): 7 s on 16 vCPUs (AMD EPYC).", "Together these used 6.5 vCPU-minutes."]}}